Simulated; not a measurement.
{"film": "amorphous In–Ga oxide (In:Ga = 3:1)", "defect": "two H in an oxygen vacancy", "series": "Pairs of H in oxygen vacancies in amorphous In–Ga oxide (In:Ga = 3:1), from site to site", "method": "Plane-wave PAW DFT in our DFT code, at the one k-point (¼, ¼, ¼) and at the film's own fixed lattice. r²SCAN found the structures, with the middle of a smooth cutoff at 330 eV in the searches and then at 540 eV. HSE06, DD-PBE0 and HISS are single points at those structures, at 510 eV. DD-PBE0 has 1/ε∞ = 0.255 of exact exchange, by the film's calculated ε∞, and HISS is a double range-separated hybrid. An even number of electrons was relaxed without spin, and then tested for a lower magnetic state in r²SCAN, but in the hybrids only at saddles with a narrow gap. \"HSE06, relaxed\" is no single point, but has each structure converged again in HSE06. At each charge DFT relaxed starting structures about the site, and for a full shell that stayed there a learned potential proposed more. The lowest form at the site was taken, which needn't be the lowest in the cell. Where hops were searched, it then settled, step by step, into any lower minimum that it reaches with its electrons kept, either over less than 0.2 eV or, if that minimum is no hop away, by a way no higher than its lowest hop. Values are for the settled form unless they say otherwise. At charge 0 only forms with both H on metals were searched, and others may lie lower. At +2, which was searched less widely, the pair is H₂, or one H on metal with a hydroxyl near it. A formation energy has the Fermi level at the conduction edge, counts O from ½O₂ and H from ½H₂ at rest, and has Kumagai and Oba's correction for a charge's images. A level (q/q′) is the Fermi level at which those charges tie. Levels are counted from the same method's conduction edge in the perfect cell, with its atoms at rest, so a negative one is in the gap and a positive one in the band. That edge is at Γ, from a 2×2×2 mesh. Electrons that spread over more than a quarter of the atoms are the band's, and give no value. Atoms' shares and charges, lengths and harmonic wavenumbers are r²SCAN's. A free energy adds the ideal gas and three modes for each atom that comes or goes, and no other change in the film's vibrations or edges. To see whether the glass itself had relaxed, each full shell's form was undone, with any missing O put back in the best of up to 25 holes. A form one hop away wasn't, and may include such a gain. It's the end of one of the lowest few hops, and others may end lower. In, Ga and Zn count as bonded to O within 2.65, 2.35 and 2.5 Å, and to H within 2.45, 2.2 and 2.25. A bond to O is broken or made if it passes that by 0.15 Å on both sides. Coordinates are in Å from the O, the vacant site, the H or the middle of two H.", "film's_making": "The film is modelled by 8 cubic, periodic and stoichiometric cells of 180 atoms, with no surface and no hydrogen of their own. A learned potential cooled each from a melt, at 10 K/ps from 1,900 to 700 K, at no pressure. r²SCAN relaxed the cells to zero pressure, though a cube keeps a shear stress of about 1 GPa, and aged them: it put a vacancy (neutral, and +2) or a proton at each O, or a hydride beside each metal atom, relaxed, undid that and relaxed again, and kept any form that was over 0.04 eV lower with no O–O or metal–metal bond. A wider search can still find lower ones. A sputtered or ALD film isn't made so, and its structure may differ.", "known_errors": "At 34 sites r²SCAN's search was repeated with twice the effort and another seed. Of their 60 forms, 49 kept their energy within 0.05 eV. Seven came out lower, by up to 0.4 eV (about 30% of r²SCAN's gap), and four higher, by up to 0.75. Forms in five compositions were relaxed again in cells eight times as large, in r²SCAN at the lower cutoff and with no new search. Some bare vacancies then gave their electrons to the band, and fell by 0.4 to 1.5 eV (30% of r²SCAN's gap or more), so the small cell can hold forms that a film wouldn't. They were all three neutral ones whose filled level lay within 0.3 eV of the conduction edge, three of 13 from there to 0.7, and seven of nine at +1 within 0.6, but none of 13 deeper forms. With electrons kept at the defect, 39 levels moved by 0.05 eV (root mean square; 4% of that gap), and 81 formation energies by 0.06, but 20 others, in which more than five atoms move over 0.5 Å, by 0.18 (15%). At the same structures, 16 r²SCAN levels differed in VASP by 0.04 eV, and 40 formation energies by 0.07 (root mean squares; 3 and 5% of the gap). From each method's conduction edge, 29 levels lay on average 0.57 eV higher in r²SCAN than in the RPA with G₀W₀'s edge, and 0.40 higher in HSE06 (19 and 14% of G₀W₀'s gap). DD-PBE0's and HISS's differed from the RPA's by 2 and 5% of it (root mean squares), though their gaps are 17% wider.", "lab_check": "We found no measured thermodynamic level or formation energy of this defect in an amorphous film, so those and their trends with composition are unchecked. HSE06's gap of amorphous InGaZnO₄ is 21% under measured ones, and DD-PBE0's and HISS's are 8 to 9% over.", "cell": {"atoms": "In54 Ga18 O108", "side_Å": 13.25, "film's_density_g/cm³": 6.51}, "site": "cell 8, site 91 (In3Ga), an O that was chosen at random, apart from its cell's others", "that_O_in_the_perfect_film": {"its_metals_(and_how_many_O_each_has)": "Ga at 1.93 Å (5 O), In at 2.14 Å (5 O), In at 2.16 Å (6 O), In at 2.27 Å (6 O)", "Bader_charge_e": -1.28, "electron's_potential_energy_over_the_mean_at_O_eV": -0.4, "atoms_within_3.5_Å_xyz": "O 0.00 0.00 0.00; Ga 0.76 -1.49 0.96; In 1.63 1.38 0.06; In -0.37 -0.70 -2.01; In -1.66 1.12 1.05; O 0.03 -2.59 -0.64; O 0.13 2.25 1.44; O 1.47 0.29 -2.36; O 0.74 -0.54 2.67; O -2.81 -0.51 0.07; O 2.57 -1.37 0.37; O -1.37 1.01 -2.92; O -2.09 -0.38 2.67"}, "cell's_gap_eV": {"r²SCAN": 1.32, "HSE06": 2.29, "DD-PBE0": 3.03, "HISS": 3.22, "HSE06, relaxed": 2.32}, "calculated_static_permittivity_in_the_correction": 15.0, "charges": [{"charge": "+2", "starting_structures": "31", "hydrogen_is": "one H on metal and a hydroxyl", "hydrogen": [{"nearest_O_Å": 2.459, "its_metals": "Ga at 1.86 Å (4 O), In at 1.96 Å (5 O), In at 2.20 Å (5 O)", "other_H_Å": 3.314, "Bader_charge_e": -0.5}, {"nearest_O_Å": 1.002, "next_O_Å": 1.71, "between_those_O_Å": 2.71, "nearest_O's_metals": "Ga at 2.04 Å (5 O), In at 2.17 Å (5 O), In at 2.49 Å (5 O)", "other_H_Å": 3.314, "Bader_charge_e": 0.61}], "from_the_chosen_site_Å": 1.42, "film's_change": {"furthest_move": "O by 0.65 Å", "move_over_0.5_Å": "1 O", "bonds_broken": "1 In–O"}, "atoms_within_3.5_Å_xyz": "H 1.22 -0.91 0.66; H -1.22 0.91 -0.66; In -0.80 0.31 1.84; In 0.51 -1.57 -1.31; O -0.49 0.25 -2.06; O -1.70 1.29 0.13; O -1.51 -1.47 0.78; O 1.06 1.23 1.99; In 2.58 0.50 0.66; O 2.34 -0.55 -1.62; In 0.39 2.11 -2.51; Ga 1.77 -2.38 1.65; O 0.97 -3.28 0.07; O 2.56 2.29 -0.39", "H's_wavenumbers_cm⁻¹": [3005, 1229, 1162, 1030, 954, 852], "formation_energy_eV": {"r²SCAN": 2.31, "HSE06": 2.33, "DD-PBE0": 2.98, "HISS": 3.29, "HSE06, relaxed": 2.38}, "of_which_the_images'_correction_in_r²SCAN_eV": 0.35, "to_add_for_a_free_energy_eV": {"for its O, against 0.2 bar of O₂": {"100 °C": -0.4}, "for its H, against 0.05 bar of H₂": {"100 °C": 0.75}, "note": "Those two gases can't be in equilibrium together. In H₂, water sets a far lower potential for O, which wasn't calculated."}}, {"charge": "+1", "starting_structures": "2, of which 2 gave electrons to the conduction band", "no_form": "r²SCAN found none here, and the hybrids weren't tried."}, {"charge": "0", "starting_structures": "39", "hydrogen_is": "two H on metals", "hydrogen": [{"nearest_O_Å": 2.442, "its_metals": "Ga at 1.65 Å (4 O), In at 1.81 Å (5 O)", "other_H_Å": 2.082, "Bader_charge_e": -0.46}, {"nearest_O_Å": 2.486, "its_metals": "In at 1.85 Å (5 O), In at 1.95 Å (5 O)", "other_H_Å": 2.082, "Bader_charge_e": -0.45}], "from_the_chosen_site_Å": 0.34, "film's_change": {"furthest_move": "O by 0.41 Å"}, "H's_wavenumbers_cm⁻¹": [1801, 1541, 1177, 774, 699, 603], "formation_energy_eV": {"r²SCAN": 4.59, "HSE06": 4.36, "DD-PBE0": 4.36, "HISS": 4.48, "HSE06, relaxed": 4.27}, "a_lower_form_one_hop_away": {"hop": "from two H on metals to one H on metal and a hydroxyl", "barrier_in_r²SCAN_eV": 1.03, "formation_energy_eV": {"r²SCAN": 4.22, "HSE06": 3.92, "DD-PBE0": 3.93, "HISS": 4.17, "HSE06, relaxed": 3.9}}, "to_add_for_a_free_energy_eV": {"for its O, against 0.2 bar of O₂": {"100 °C": -0.4}, "for its H, against 0.05 bar of H₂": {"100 °C": 0.64, "250 °C": 0.88}, "note": "Those two gases can't be in equilibrium together. In H₂, water sets a far lower potential for O, which wasn't calculated."}}], "level_(+2/0)_from_the_conduction_edge_eV": {"r²SCAN": 1.14, "HSE06": 1.02, "DD-PBE0": 0.69, "HISS": 0.6, "HSE06, relaxed": 0.94}, "that_level_with_the_lower_forms_one_hop_away_eV": {"r²SCAN": 0.95, "HSE06": 0.79, "DD-PBE0": 0.47, "HISS": 0.44, "HSE06, relaxed": 0.76}, "stable_charge_at_the_conduction_edge,_before_any_hop": {"r²SCAN": "+2", "HSE06": "+2", "DD-PBE0": "+2", "HISS": "+2", "HSE06, relaxed": "+2"}, "those_methods_agree_on_it": true, "note_on_the_runs": "A run of rough relaxations has up to four, with the time of all and the steps of the longest.", "run_times": ["rough r²SCAN relaxations of a search, in our DFT code, 21 runs (180 to 181 atoms): 45 to 893 s each on 8 vCPUs (AMD EPYC, Intel Xeon).", "relaxations with a learned potential, and not DFT, 2 runs (181 atoms): 5 to 8 s each on one shared H100.", "r²SCAN relaxation and single point, in our DFT code, 3 runs (180 to 181 atoms): 199 to 227 s each on 8 vCPUs (AMD EPYC).", "single points in HSE06, DD-PBE0, HISS, with the search for lower states, in our DFT code, 3 runs (180 to 181 atoms): 43 to 55 s each on one H100.", "HSE06 relaxation and single point, in our DFT code, 3 runs (180 to 181 atoms): 25 to 29 s each on one H100.", "r²SCAN force constants by finite differences, in our DFT code, 3 runs (180 to 181 atoms): 424 to 600 s each on 8 vCPUs (AMD EPYC, Intel Xeon).", "rough r²SCAN relaxations of a search, in our DFT code, 2 runs (181 atoms): 365 to 666 s each on 4 vCPUs (AMD EPYC, Intel Xeon).", "the molecule O₂ in each method, in our DFT code (2 atoms): 43 s on one H200.", "the molecule H₂ in each method, in our DFT code (2 atoms): 44 s on one H200.", "single points in r²SCAN, HSE06, DD-PBE0, HISS, with the search for lower states, in our DFT code (180 atoms): 147 s on one H100.", "single points in HSE06, with the search for lower states, in our DFT code (180 atoms): 44 s on one H100."]}